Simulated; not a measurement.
{"film": "amorphous In–Ga oxide (In:Ga = 1:5)", "defect": "one added O", "series": "Added O atoms in amorphous In–Ga oxide (In:Ga = 1:5), from site to site", "method": "Plane-wave PAW DFT in our DFT code, at the one k-point (¼, ¼, ¼) and at the film's own fixed lattice. r²SCAN found the structures, with the middle of a smooth cutoff at 330 eV in the searches and then at 540 eV. HSE06, DD-PBE0 and HISS are single points at those structures, at 510 eV. DD-PBE0 has 1/ε∞ = 0.298 of exact exchange, by the film's calculated ε∞, and HISS is a double range-separated hybrid. An even number of electrons was relaxed without spin, and then tested for a lower magnetic state in r²SCAN, but in the hybrids only at a peroxide's saddles with a narrow gap. \"HSE06, relaxed\" is no single point, but has each structure converged again in HSE06. At each charge DFT relaxed starting structures about the site. Where a first round of those gave a form of the wanted sort, with an even number of electrons, a learned potential proposed more. The lowest form of that sort was taken, which needn't be the lowest in the cell. Where hops were searched, it then settled, step by step, into any lower minimum that it reaches with its charge kept, either over less than 0.2 eV or, if that minimum is no hop away, by a way no higher than its lowest hop. The film wasn't annealed about it. At −2 the added O is an oxide ion like the rest, and is taken to be the one that is left over when all O are matched to the perfect film's sites by the least movement. At 0 two O are bonded, as a peroxide. The first starts lay within about 3.5 Å of the chosen O, and were followed wherever they relaxed to. The charge −1, which has one hole within 4.2 Å of the added O, was searched from their forms. A single hole counts as trapped if two atoms have at least 0.45 of its spin in r²SCAN, by Hirshfeld's moments. r²SCAN tends to spread a hole, and to distort the film too little about it. It may find none where a hybrid would, and the hybrids' single points may bind one too weakly. That, or a missed form, would make the correlation energy U too low. So a hole was also relaxed in HSE06 directly, with the metals pushed back from one O near the defect, and the spin set there. It began from r²SCAN's lowest minimum, or from the form with no hole, and r²SCAN's starts may include its result. In \"HSE06, relaxed\", levels and comparisons between sites take the lower of the two forms, unless that hole went over 4.2 Å away. Where it's over 0.1 eV the lower, those comparisons leave out the other methods' values that involve this charge, as a film's means always do. They leave out those values in every method where HSE06's hole didn't stay at the defect, and r²SCAN's lies over 0.2 eV above one that spread or went elsewhere. A formation energy has the Fermi level at the same method's conduction edge, counts O from ½O₂ at rest, and has Kumagai and Oba's correction for a charge's images. A level (q/q′) is the Fermi level at which those charges' lowest forms tie. Unless they say otherwise, levels are counted from the same method's conduction edge in the perfect cell, with its atoms at rest, so a positive one is in the band. The valence edge is that cell's highest filled level, and a level under it means that the holes would rather be in the band. Two charges' forms may lie at different places, and what is calculated from both then includes the energy of that move. The edges are from a 2×2×2 mesh through Γ. Electrons that spread over more than a quarter of the atoms are the band's, and give no value. Atoms' charges and spins, lengths and harmonic wavenumbers are r²SCAN's, the last with all but the defect's own atoms held. A free energy adds the ideal gases, those atoms' modes and an O₂'s spin states, less the chosen O's three modes for each O of the film that those atoms include or replace, and no other change in the film's vibrations or edges. To see whether the glass itself had relaxed, each of r²SCAN's forms was undone and relaxed, which can miss a gain. A form one hop away wasn't, and may include one. It's the end of a hop that was recorded, and others may end lower. In, Ga and Zn count as bonded to O, F or N within 2.65, 2.35 and 2.5 Å, and to Cl within 0.35 more. Two anions are bonded within 2.1 Å, or 2.3 with Cl. A metal's count of O leaves out an added O₂. Its bond to O is broken or made if it passes that length by 0.15 Å on both sides. Coordinates are in Å from the middle of the defect's anions, or from the O that has most of a lone hole, as are a form's distances to the chosen site and to other forms. The film's change leaves out any atom that is added or taken out, with its bonds.", "film's_making": "The film is modelled by 8 cubic, periodic and stoichiometric cells of 180 atoms, with no surface and no hydrogen of their own. A learned potential cooled each from a melt, at 10 K/ps from 1,900 to 700 K, at no pressure. r²SCAN relaxed the cells to zero pressure, though a cube keeps a shear stress of about 1 GPa, and aged them: it put a vacancy (neutral, and +2) or a proton at each O, or a hydride beside each metal atom, relaxed, undid that and relaxed again, and kept any form that was over 0.04 eV lower with no O–O or metal–metal bond. A wider search can still find lower ones. A sputtered or ALD film isn't made so, and its structure may differ.", "known_errors": "At 30 sites of ten such defects in three compositions, r²SCAN's search was repeated with up to twice the starts and other random shakes. Of their 55 forms, 51 kept their energy within 0.05 eV. The other four differed by 0.3 to 0.5 eV (20 to 35% of r²SCAN's mean gap), two each way, so a search can miss a lower form. In cells four times as large, relaxed again in r²SCAN at the lower cutoff and with no new search, 55 formation energies moved by 0.13 eV, and 39 levels by 0.12 (root mean squares; both about 9% of that gap). Those of charged added O, of two holes and of two trapped electrons moved by up to 0.5. At the same structures, 16 r²SCAN levels differed in VASP by 0.04 eV, and 47 formation energies by 0.08 (root mean squares; 3 and 6% of that gap). From each method's conduction edge, 27 two-electron levels of added O, and of N, F or Cl in an O's place, lay on average 0.60 eV higher in r²SCAN than in the RPA with G₀W₀'s edge, and 0.42 higher in HSE06 (20 and 14% of G₀W₀'s gap). DD-PBE0's and HISS's differed from the RPA's by 2 and 4% of it (root mean squares).", "lab_check": "No energy or level of this defect in an amorphous film was compared with a measurement, so those and their trends with composition are unchecked. We found no sound measured energy of a peroxide of In, Ga or Zn. In crystals, the enthalpies of making Li₂O₂, SrO₂ and BaO₂ from their metals' oxides and O₂ were compared with measured ones, at 298 K and with r²SCAN's harmonic modes. HSE06's were too high by 0.29 eV for each added O (a root mean square; 49% of their size), which misses our bar of 0.2 eV, DD-PBE0's by 49%, HISS's by 41% and r²SCAN's by 27%. HSE06's changes between metals were off by 17% of the measured changes, within our bar of 50%. HSE06's gap of amorphous InGaZnO₄ is 21% under measured ones, and DD-PBE0's and HISS's are 8 to 9% over.", "cell": {"atoms": "In12 Ga60 O108", "side_Å": 12.98, "film's_density_g/cm³": 5.5}, "site": "cell 2, site 125, an O that was chosen at random, apart from its cell's others", "cell's_gap_eV": {"r²SCAN": 2.07, "HSE06": 3.18, "DD-PBE0": 4.38, "HISS": 4.22, "HSE06, relaxed": 3.21}, "calculated_static_permittivity_in_the_correction": 11.8, "charges": [{"charge": "0", "starting_structures": "45", "it_is": "a peroxide ion", "bonds": ["O–O at 1.448 Å"], "its_anions": [{"atom": "O", "its_metals_(and_how_many_O_each_has)": "Ga at 1.88 Å (4 O), In at 2.13 Å (6 O)", "Bader_charge_e": -0.7}, {"atom": "O", "its_metals_(and_how_many_O_each_has)": "Ga at 1.96 Å (5 O), Ga at 1.98 Å (5 O)", "Bader_charge_e": -0.71}], "from_the_chosen_site_Å": 2.64, "film's_change": {"furthest_move": "Ga by 0.72 Å", "move_over_0.5_Å": "1 Ga", "bonds_broken": "2 Ga–O", "bonds_made": "2 Ga–O"}, "atoms_within_3.5_Å_xyz": "O -0.04 0.20 0.69; O 0.04 -0.20 -0.69; Ga 1.64 -0.18 1.44; Ga -1.61 0.25 -1.69; In -1.98 0.10 1.57; Ga 0.87 -1.62 -1.75; O 2.62 0.56 0.16; O -2.68 -0.70 -0.48; O -1.27 2.06 -1.43; O -0.59 -0.76 -2.91; O 1.68 -1.98 1.78; O -1.26 -2.80 1.05; O -0.72 -0.74 3.07; O 1.18 -3.08 -0.55; O 2.43 -0.72 -2.26", "its_own_atoms'_wavenumbers_cm⁻¹": [944, 656, 518, 388, 227, 172], "formation_energy_eV": {"r²SCAN": 0.81, "HSE06": 0.97, "DD-PBE0": 0.95, "HISS": 0.91, "HSE06, relaxed": 0.97}, "to_add_for_a_free_energy_eV": {"against": "0.2 bar of O₂"}}, {"charge": "−1", "starting_structures": "7", "its_anions": [{"atom": "O", "its_metals_(and_how_many_O_each_has)": "Ga at 1.88 Å (5 O), Ga at 1.89 Å (4 O), Ga at 2.00 Å (5 O)", "Bader_charge_e": -1.28, "spin": 0.11}], "atoms_with_at_least_0.1_of_the_hole's_spin": [{"atom": "O", "its_metals_(and_how_many_O_each_has)": "Ga at 1.92 Å (5 O), In at 2.16 Å (6 O)", "Bader_charge_e": -0.78, "spin": 0.79, "is_the_defect's_own_atom": false}, {"atom": "O", "its_metals_(and_how_many_O_each_has)": "Ga at 1.88 Å (5 O), Ga at 1.89 Å (4 O), Ga at 2.00 Å (5 O)", "Bader_charge_e": -1.28, "spin": 0.11, "from_the_first_Å": 2.36, "is_the_defect's_own_atom": true}], "from_the_chosen_site_Å": 2.77, "film's_change": {"furthest_move": "O by 1.14 Å", "move_over_0.5_Å": "1 O", "bonds_broken": "1 Ga–O"}, "atoms_within_3.5_Å_xyz": "O 0.00 0.00 0.00; Ga 0.78 -1.03 -1.36; Ga -1.37 0.80 -1.04; Ga 1.16 0.52 1.55; O -0.24 1.84 1.46; O -0.67 -0.06 -2.51; O -2.74 -0.05 -0.09; O 2.48 1.20 0.51; O 1.46 -1.29 2.02; O 1.08 -2.58 -0.23; In -2.08 0.82 1.96; O 2.32 -0.10 -1.91; O -1.43 -2.33 1.39; O -1.38 2.61 -1.07; Ga -2.52 -1.92 -0.03; Ga 0.35 -2.72 1.59; O -0.86 -0.16 3.35", "formation_energy_eV": {"r²SCAN": -0.31, "HSE06": -0.19, "DD-PBE0": -0.74, "HISS": -0.72, "HSE06, relaxed": -0.22}, "of_which_the_images'_correction_in_r²SCAN_eV": 0.12, "the_hole_as_it_relaxed_in_HSE06_directly,_with_that_method's_lengths_and_spins": {"its_anions": [{"atom": "O", "its_metals_(and_how_many_O_each_has)": "Ga at 1.86 Å (5 O), Ga at 1.88 Å (4 O), Ga at 1.99 Å (5 O)", "spin": 0.08}], "atoms_with_at_least_0.1_of_the_hole's_spin": [{"atom": "O", "its_metals_(and_how_many_O_each_has)": "Ga at 1.94 Å (5 O), In at 2.17 Å (6 O)", "spin": 0.85, "is_the_defect's_own_atom": false}], "from_the_chosen_site_Å": 2.74, "from_the_other_charges'_forms_Å": {"0": 0.7, "−2": 2.7}, "film's_change": {"furthest_move": "O by 1.14 Å", "move_over_0.5_Å": "1 O", "bonds_broken": "1 Ga–O"}, "formation_energy_eV": {"HSE06, relaxed": -0.22}}}, {"charge": "−2", "starting_structures": "39", "it_is": "an oxide ion", "its_anions": [{"atom": "O", "its_metals_(and_how_many_O_each_has)": "Ga at 1.79 Å (4 O), In at 2.02 Å (5 O)", "Bader_charge_e": -1.24}], "from_the_chosen_site_Å": 2.97, "film's_change": {"furthest_move": "O by 1.36 Å", "move_over_0.5_Å": "3 O and 2 Ga", "bonds_broken": "2 In–O and 1 Ga–O", "bonds_made": "2 Ga–O"}, "atoms_within_3.5_Å_xyz": "O 0.00 0.00 0.00; Ga 0.98 -1.37 -0.61; In -1.84 -0.80 0.27; O -0.80 -2.08 1.62; O -0.13 -1.97 -2.01; O 2.36 1.29 0.87; O 2.52 -0.78 -1.35; Ga 1.82 0.29 2.35; O -1.93 2.29 0.12; O 0.10 0.40 3.16; O -3.15 0.36 -0.83; O -1.29 0.68 -2.94; O -2.44 0.00 2.20; Ga -2.22 1.76 -1.69; O 1.36 -3.04 0.15; O 2.23 -1.48 2.03; Ga -2.29 1.82 1.87", "its_own_atoms'_wavenumbers_cm⁻¹": [654, 509, 220], "highest_filled_Kohn–Sham_level,_where_it's_over_the_valence_edge_and_lies_at_the_defect,_from_the_conduction_edge_eV": {"r²SCAN": -1.3, "HSE06": -2.4, "DD-PBE0": -3.59, "HISS": -3.4, "HSE06, relaxed": -2.48}, "formation_energy_eV": {"r²SCAN": -1.37, "HSE06": -1.61, "DD-PBE0": -2.64, "HISS": -2.58, "HSE06, relaxed": -1.68}, "of_which_the_images'_correction_in_r²SCAN_eV": 0.44, "to_add_for_a_free_energy_eV": {"against": "0.2 bar of O₂", "100 °C": 0.39}}], "between_the_charges'_forms_in_r²SCAN_Å": {"0 and −1": 0.7, "0 and −2": 2.0, "−1 and −2": 2.7}, "levels_from_the_conduction_edge_eV": {"(0/−2)": {"r²SCAN": -1.09, "HSE06": -1.29, "DD-PBE0": -1.79, "HISS": -1.74, "HSE06, relaxed": -1.32}, "(0/−1)": {"r²SCAN": -1.11, "HSE06": -1.17, "DD-PBE0": -1.68, "HISS": -1.63, "HSE06, relaxed": -1.19}, "(−1/−2)": {"r²SCAN": -1.06, "HSE06": -1.41, "DD-PBE0": -1.9, "HISS": -1.86, "HSE06, relaxed": -1.45}}, "those_levels_over_the_valence_edge_eV": {"(0/−2)": {"r²SCAN": 0.98, "HSE06": 1.9, "DD-PBE0": 2.59, "HISS": 2.47, "HSE06, relaxed": 1.89}, "(0/−1)": {"r²SCAN": 0.95, "HSE06": 2.02, "DD-PBE0": 2.69, "HISS": 2.59, "HSE06, relaxed": 2.02}, "(−1/−2)": {"r²SCAN": 1.0, "HSE06": 1.77, "DD-PBE0": 2.48, "HISS": 2.36, "HSE06, relaxed": 1.76}}, "correlation_energy_U,_the_second_electron's_level_less_the_first's_eV": {"r²SCAN": 0.05, "HSE06": -0.25, "DD-PBE0": -0.22, "HISS": -0.23, "HSE06, relaxed": -0.26}, "stablest_of_these_charges_at_the_conduction_edge,_before_any_hop": {"r²SCAN": "−2", "HSE06": "−2", "DD-PBE0": "−2", "HISS": "−2", "HSE06, relaxed": "−2"}, "those_methods_agree_on_it": true, "note_on_the_runs": "A run of rough relaxations has up to four, with the time of all and the steps of the longest.", "run_times": ["rough r²SCAN relaxations of a search, in our DFT code, 34 runs (180 to 181 atoms): 123 to 2,024 s each on 4 vCPUs (AMD EPYC, Intel Xeon).", "relaxations with a learned potential, and not DFT, 2 runs (181 atoms): 7 s each on one shared H100.", "r²SCAN relaxation and single point, in our DFT code, 4 runs (180 to 181 atoms): 219 to 396 s each on 8 vCPUs (AMD EPYC, Intel Xeon).", "single points in HSE06, DD-PBE0, HISS, with the search for lower states, in our DFT code, 4 runs (180 to 181 atoms): 43 to 115 s each on one H100.", "HSE06 relaxation and single point, in our DFT code, 5 runs (180 to 181 atoms): 23 to 56 s each on one H100.", "r²SCAN force constants by finite differences, in our DFT code, 3 runs (180 to 181 atoms): 206 to 766 s each on 8 vCPUs (AMD EPYC, Intel Xeon).", "the molecule O₂ in each method, in our DFT code (2 atoms): 52 s on one H200.", "single points in r²SCAN, HSE06, DD-PBE0, HISS, with the search for lower states, in our DFT code (180 atoms): 142 s on one H100.", "single points in HSE06, with the search for lower states, in our DFT code (180 atoms): 39 s on one H100."]}